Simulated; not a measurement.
{"property": "XPS core-level shifts at a defect", "host": "orthorhombic Si₂N₂O", "formula": "Si2N2O", "space_group": "Cmc2_1", "defect": "an interstitial H", "symbol": "H_i(+1)", "charge": 1, "series": ["Core-level shifts of the host's atoms around an interstitial guest in orthorhombic Si₂N₂O"], "method": "Every value is calculated by DFT, and not measured, in the plane-wave PAW program VASP 6.6.1. The cell has 160 sites, on a lattice from r²SCAN in our DFT code, with one mean-value k-point, a cutoff of 410 eV and the PAW files H, N, O and Si_GW. The start is the lowest state of this charge in an earlier search of many sites, shapes and spins, in r²SCAN and HSE06. Its relaxation is in the meta-GGA r²SCAN, as a closed shell. That state's bonds, charges and core levels are used to choose at most three atoms, within 5.5 Å of the defect. On that structure, r²SCAN, the screened hybrid HSE06 and the GGA PBEsol give each one's binding energy as the difference of two total energies (ΔSCF), without and with a whole core hole. Its electron leaves the cell, the valence electrons relax, and the atoms and the other core electrons are held. The hole has no spin, and there is no spin–orbit coupling. Such an energy holds a constant of the PAW file, so only its shift is given, from a reference in the same supercell. Our own code aligns each cell with the perfect one by its far atoms' core levels, and takes out the potential of a charged defect's images, as Kumagai and Oba's point charges (Phys. Rev. B 89, 195205) in the crystal's calculated static permittivity. Bader charges are from critic2, with the smooth valence density summed in the whole density's basins, so they can differ from all-electron ones. The warm-ups start from neutral atoms' density, which in a charged cell draws a harmless warning from VASP's mixer (BRMIX).", "definitions": "A positive shift is to a higher binding energy. It's that between two peaks of one sample, with one Fermi level, in the limit of few defects. A defect that moves the Fermi level also moves all the peaks together, which isn't counted. A charged defect's own potential is counted, with no screening by free carriers or by a nearby defect of the other sign. The initial-state part is from the Kohn–Sham core level in the ground state, and the screening part is the rest, which is negative where the electrons screen the hole better than at the reference. The final state is the one that an SCF with a closed shell reached, and there are no satellites, widths or intensities. Few atoms lie beside a dilute defect, so a shift doesn't show that its peak could be seen. A small v is a vacancy.", "lab_check": "This method missed its lab check, whose mark was a mean miss of 25%. On 36 shifts of a host's atom with one or two known bonds changed, r²SCAN's mean miss was 0.63 eV, or 56% of the measured shifts' mean size (59% in HSE06 and 52% in PBEsol). Of the 34 that were measured at 0.3 eV or more, it gave 33 the right sign and 1 almost no shift, but it gave the smaller shift of Si–H in silicon the wrong sign. All are lines of O, C, Si, Ge or As, so no metal's line was checked, and none was measured at a lone defect in a bulk crystal. They are of the same bond at a surface, at an interface or in a film, where its strain, screening and charge differ. Our shift was too large in 13 of the 14 where our defect was charged (mostly O–H), and too small in 15 of the 22 where it was neutral. On 6 shifts between two forms of a guest, mostly in heavily doped or implanted samples, r²SCAN's mean miss was 2.55 eV (89%), with every sign right. Most of that miss is from two shifts in SiO₂ between forms of opposite charge, which it made about 2.5 times too large.", "known_error": "In our tests in r²SCAN, a cell about twice as large moved 35 shifts at 16 charged defects by a mean 0.02 eV (1.5% of their mean size) and at most 0.08, and 12 shifts at 6 neutral ones by a mean 0.04 eV (6%) and at most 0.15, at a deep defect in silicon. A cutoff of 600 eV with harder PAW files for the light elements moved 20 shifts by a mean 0.01 eV (0.7%). Like atoms' core levels in the perfect cells differ by up to 0.04 eV, and mostly by under 0.01, so a shift of under 0.1 eV means little. Searching 61 defects again, with three times the random moves, found a lower state at 7 of their 183 stable charges (4%).", "notes": ["H has no core level.", "In our tests on a few gas molecules, the frozen core of this PAW file for Si made Si 2p shifts about 10% larger than all-electron ΔSCF's in PySCF with bonds to F or Cl, and about 20% with bonds to O."], "lines": [{"line": "N 1s", "atom": "N2", "which": "an N that is bonded to H, and is on or near a site of its own, 1.0 Å from the nearest part of the defect", "neighbours_in_r²SCAN": "1 H at 1.04 Å and 3 Si at 1.83 to 1.85 Å", "Bader_charge_in_r²SCAN_e": -2.04, "against": "the line of N in the perfect crystal", "shift_eV": {"r²SCAN": 3.16, "HSE06": 3.19, "PBEsol": 3.0}, "agreement_between_methods": "The three methods agree on the sign. They span 0.19 eV, or 6% of their mean size.", "parts_in_r²SCAN_eV": {"initial_state": 3.02, "screening": 0.14}, "alignment_and_images_included_in_r²SCAN_eV": 0.55, "reference_sites_in_r²SCAN": [{"neighbours": "3 Si at 1.72 to 1.73 Å", "Bader_charge_e": -2.31}]}, {"line": "Si 2p", "atom": "Si3", "which": "of the Si at and around the defect, the one with the largest initial-state shift, which is on or near a site of its own, 2.2 Å from the nearest part of the defect", "neighbours_in_r²SCAN": "1 O at 1.61 Å and 3 N at 1.70 to 1.83 Å", "Bader_charge_in_r²SCAN_e": 3.12, "against": "the line of Si in the perfect crystal", "shift_eV": {"r²SCAN": 1.23, "HSE06": 1.25, "PBEsol": 1.18}, "agreement_between_methods": "The three methods agree on the sign. They span 0.07 eV, or 6% of their mean size.", "parts_in_r²SCAN_eV": {"initial_state": 1.23, "screening": 0.0}, "alignment_and_images_included_in_r²SCAN_eV": 0.54, "reference_sites_in_r²SCAN": [{"neighbours": "1 O at 1.63 Å and 3 N at 1.72 to 1.73 Å", "Bader_charge_e": 3.13}]}, {"line": "O 1s", "atom": "O17", "which": "of the O at and around the defect, the one with the largest initial-state shift, which is on or near a site of its own, 3.6 Å from the nearest part of the defect", "neighbours_in_r²SCAN": "2 Si at 1.61 to 1.66 Å", "Bader_charge_in_r²SCAN_e": -1.63, "against": "the line of O in the perfect crystal", "shift_eV": {"r²SCAN": 1.04, "HSE06": 1.05, "PBEsol": 1.01}, "agreement_between_methods": "The three methods agree on the sign. They span 0.04 eV, or 4% of their mean size.", "parts_in_r²SCAN_eV": {"initial_state": 1.06, "screening": -0.02}, "alignment_and_images_included_in_r²SCAN_eV": 0.52, "reference_sites_in_r²SCAN": [{"neighbours": "2 Si at 1.63 Å", "Bader_charge_e": -1.64}]}], "structure_in_r²SCAN": {"shape": "One H lies between the sites, with 1 N at 1.04 Å.", "largest_force_eV_per_Å": 0.02, "triplet_above_the_closed_shell_at_this_structure_and_k_point_eV": 5.94, "nearest_and_most_shifted_atoms": {"columns": "atom, x, y and z (Å from the defect's middle), Bader charge (e), and initial-state shift (eV; N 1s, O 1s and Si 2p) from its own site in the perfect crystal, or for one of the defect's own atoms from its reference", "rows": ["H1 0.000 0.000 0.000 +0.48 –", "N2 -0.902 0.434 0.277 -2.04 +3.02", "Si3 -0.684 0.361 2.095 +3.12 +1.23", "Si4 -2.052 -0.793 -0.468 +3.11 +1.20", "Si5 -0.676 2.111 -0.476 +3.12 +1.23", "O6 0.883 0.029 2.237 -1.64 +0.94", "O7 0.886 2.350 -0.191 -1.64 +0.92", "O8 0.863 0.058 -2.561 -1.64 +0.72", "N9 -1.633 -2.244 0.323 -2.30 +0.85", "N10 -1.627 -0.878 -2.111 -2.30 +0.83", "N11 2.797 0.506 0.321 -2.31 +0.67", "Si12 -0.703 0.371 -2.874 +3.13 +0.72", "N13 -1.087 1.879 -2.109 -2.30 +0.80", "Si14 2.471 0.371 2.006 +3.13 +0.63", "Si15 2.475 2.029 -0.433 +3.13 +0.62", "O16 0.869 -3.127 -0.179 -1.64 +0.59", "O17 -3.555 -0.330 -0.142 -1.63 +1.06", "N18 -1.649 3.243 0.330 -2.30 +0.92"]}, "primitive_cell_Å": ["0.0000 0.0000 4.8559", "4.4423 2.7505 0.0000", "-4.4423 2.7505 0.0000"], "supercell_matrix": [[-2, 2, 1], [-2, -2, -1], [0, -2, 1]], "nearest_image_Å": 13.5}, "run_times": ["r²SCAN relaxation in VASP, with core levels and a triplet's single point (161 atoms): 1,282 s on 16 vCPUs (Intel Xeon).", "r²SCAN relaxation of the perfect cell in VASP, with core levels (160 atoms): 292 s on 16 vCPUs (AMD EPYC).", "r²SCAN single point in VASP, and its Bader charges in critic2, 2 runs (160 to 161 atoms): 269 to 393 s each on 16 vCPUs (AMD EPYC).", "r²SCAN single points without a core hole and with each, in VASP, from a semilocal warm-up, 4 runs (160 to 161 atoms): 330 to 745 s each on 16 vCPUs (AMD EPYC, Intel Xeon).", "HSE06 single point without a core hole, in VASP, from a semilocal warm-up, 2 runs (160 to 161 atoms): 838 to 898 s each on 16 vCPUs (AMD EPYC).", "HSE06 single point with a core hole, in VASP, from a semilocal warm-up, 6 runs (160 to 161 atoms): 564 to 1,173 s each on 16 vCPUs (AMD EPYC, Intel Xeon).", "PBEsol single points without a core hole and with each, in VASP, from a semilocal warm-up, 4 runs (160 to 161 atoms): 149 to 322 s each on 16 vCPUs (AMD EPYC).", "PBEsol single point without a core hole, in VASP, from a semilocal warm-up (160 atoms): 70 s on 16 vCPUs (AMD EPYC)."]}